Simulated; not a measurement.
{"formula": "MgAg7Zn2Sb2", "space_group": "Cmmm", "property": "orbital make-up of the electronic states", "method": {"name": "r²SCAN, with Löwdin's projections of the states", "program": "our DFT code", "known_error": "In our tests on 61 crystals, our DFT code and VASP agreed within 0.05 eV on a centre and 1 point on a share nine times in ten, but another choice of orbitals often changes a share by 10 to 60% of itself, and typically moves a centre by 0.1 eV, or by 0.3 for an early metal's d and 0.7 for a metal's p."}, "notes": ["Our DFT code projects the states on free atoms' orbitals, made orthogonal by Löwdin's method, and our own script averages over energy, so counts and shares are approximate.", "A shell's centre is the mean energy of the middle 80% of its filled states, over all its element's atoms, and its marks are the means around their 10% and 90% points. Its count includes its share of the bonds, so a formally empty shell has one too.", "In our tests against measurement (in arXiv:1505.05245 and arXiv:2007.11150), r²SCAN put the d states of Zn and Cd 1.6 to 3.2 eV too high.", "Energies are from the Fermi level, and states are counted down to −12 eV, or −17 for Zn 3d, Sb 5s and Sb 5p. A shell may have gaps between its marks, so its centre is a mean and needn't be a level. Weight in a distant band can pull a mark far out, and the centre too.", "Densities of states are of both spins, and are converged to about 5%, except beside narrow peaks and in dips. Those at the Fermi level are averaged over about 0.1 eV, so beside a steep edge they take in its tail.", "These states are calculated without spin–orbit coupling, which would split Sb 5p."], "caution": "Some of these results are doubtful; see the notes after them.", "values": {"filled_shells": {"Ag 4d": {"electrons_per_atom": 9.9, "centre_eV": -5.02, "lower_mark_eV": -6.1, "upper_mark_eV": -3.9}, "Zn 3d": {"electrons_per_atom": 10.0, "centre_eV": -7.67, "lower_mark_eV": -7.8, "upper_mark_eV": -7.3}, "Sb 5s": {"electrons_per_atom": 1.8, "centre_eV": -9.48, "lower_mark_eV": -11.1, "upper_mark_eV": -3.3}, "Sb 5p": {"electrons_per_atom": 4.1, "centre_eV": -3.28, "lower_mark_eV": -6.7, "upper_mark_eV": -0.6}}, "states_at_the_fermi_level_per_eV_per_atom": 0.28, "mean_states_per_eV_per_atom_in_ranges_from_the_fermi_level": {"−1.5 to 0 eV": 0.34, "−0.3 to 0 eV": 0.29, "0 to 0.3 eV": 0.27, "0 to 1.5 eV": 0.23}, "shares_at_the_fermi_level_percent": {"Sb 5p": 34, "Ag 4d": 8, "Sb 5s": 2, "Zn 3d": 1, "the rest": 55}, "states_at_the_fermi_level_per_eV_per_atom_of_its_element": {"Ag 4d": 0.039, "Zn 3d": 0.011, "Sb 5s": 0.029, "Sb 5p": 0.58}}, "structure": {"cell": {"a": 5.818, "b": 5.889, "c": 13.189}, "sites": [["Mg", "2a", 0, 0, 0], ["Ag", "2b", 0.5, 0, 0], ["Ag", "4h", 0.264, 0, 0.5], ["Ag", "8m", 0.25, 0.25, 0.1566], ["Zn", "4l", 0, 0.5, 0.3182], ["Sb", "4k", 0, 0, 0.3191]], "relaxed_in": "r²SCAN", "starting_structure": "a calculated one from the Alexandria database"}, "ground_state": {"method": "r²SCAN", "program": "our DFT code", "energy_above_hull_meV_per_atom": 120, "magnetic_order": "none"}, "notes_on_the_results": {"notes": ["Within 1.5 eV of the Fermi level the density of states, per eV and atom and averaged over about 0.1 eV, is highest (0.40) at −1.05 eV. Within 1.5 eV of the Fermi level it is lowest (0.17) at +0.60 eV.", "The rest of the states lies in shells that aren't named, such as most elements' outer s, or in no orbital, as between the atoms. At the Fermi level it is so large that the named shells are a poor description. Most metals' empty p shells aren't projected on, so their neighbours' counts and shares take in part of that weight."]}, "run_times": {"this_property": ["Our DFT code, r²SCAN single point with density of states (12 atoms, 243 k-points, 1,280-point k-mesh for the density of states): 89 s on 16 vCPUs (Intel Xeon)."]}}